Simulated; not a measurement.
{"formula": "Cu2InAlTe4", "space_group": "I-4", "property": "point defect", "of": {"defect": "Al on In's site"}, "method": {"name": "r²SCAN+rVV10 supercell at one k-point, searched from several starting structures in PBEsol, corrected for its size, and set against HSE06's band edges", "program": "VASP 6.6.1, with our DFT code for the band edges and the permittivity, and pydefect 0.10.1 for the correction", "known_error": "This sort of defect wasn't checked systematically, but donors' levels deeper than 0.1 eV were 0.4 eV from measured ones on average, and anion vacancies' 0.6 eV; formation energies were 0.5 eV off for Schottky and Frenkel pairs, nearly all in halides, and a like calculation of neutral oxygen vacancies was 0.8 eV off."}, "notes": ["Charges from +2 to −2 were calculated, in a supercell of 48 atoms whose images lie 11.4 Å apart. There, at one mean-value k-point, away from Γ, VASP relaxed 14 defect structures with PBEsol, and then, with r²SCAN+rVV10, the best at each charge that the defect held. A relaxation stops, often at its first step in the second functional, once it is predicted to gain under 4 meV more in the first or 8 meV in the second, and that gain is counted. One that runs out of steps may have up to 50 meV left. The size correction (after Kumagai and Oba) uses a static permittivity of 11.6 to 11.9 by axis.", "The remaining notes are on the crystal's structure and ground state.", "r²SCAN+rVV10 puts Cu's and Ag's filled d levels too high, so such a compound's gap is typically 0.6 to 1.1 eV too narrow, and can close.", "With spin–orbit coupling a gap in r²SCAN+rVV10 is usually too narrow, so it needn't be nearer the real one than the gap without."], "caution": "Some of these results are doubtful; see the notes after them.", "structure": {"cell": {"a": 6.106, "c": 12.182}, "sites": [["Cu", "2a", 0, 0, 0], ["Cu", "2c", 0, 0.5, 0.25], ["In", "2b", 0, 0, 0.5], ["Al", "2d", 0, 0.5, 0.75], ["Te", "8g", 0.2286, 0.2372, 0.1303]], "relaxed_in": "r²SCAN+rVV10", "starting_structure": "a calculated one, made by putting other elements into a structure from the Materials Project or the Crystallography Open Database and relaxing it with the learned potential PET-OMat"}, "values": {"host_band_gap_eV": 1.55, "stable_charges": [0], "transition_levels": [], "formation_energy_with_fermi_level_at_valence_band_top_eV": {"0": 0.02, "-2": 3.88}, "formation_energy_with_fermi_level_in_mid_gap_eV": 0.02, "growth_for_these_energies": {"favours_the_defect": "most", "chemical_potentials_from_elements_at_0_K_eV": {"Al": -1.31, "In": -1.05}, "in_equilibrium_with": ["solid CuAlTe₂ from the Materials Project"]}}, "ground_state": {"method": "r²SCAN+rVV10", "program": "our DFT code", "energy_above_hull_meV_per_atom": 2, "magnetic_order": "none"}, "notes_on_the_results": {"notes": ["Aligned by the mean electrostatic potential, HSE06's valence-band top lies 0.43 eV below r²SCAN+rVV10's, and its conduction-band bottom 0.13 eV above r²SCAN+rVV10's, whose gap is 0.99 eV with the supercell's settings. These values leave out spin–orbit coupling, which narrows the ground state's gap by 0.18 eV. Unless it is said below, a deep level stays put while those edges move, so its depth changes by that edge's shift.", "The defect is neutral at every Fermi level, with no level in the gap. No negative state was found to be stable in the gap (though the crossing (0/−2) lies only 0.38 eV inside the conduction band).", "At a charge of 0, it has 4 Te at 2.65 Å, where In had 4 Te at 2.80 Å.", "These energies put the crystal 2 meV per atom above its competing phases of other formulas, which is within the functional's error, so it is taken as level with them, which narrows the chemical potentials' range or fixes them.", "At a charge of −2, where it isn't stable, the last carriers may be the band's own, which only so small a cell holds near the defect. An electron that might trap itself beside it wasn't sought. Only the nearest neighbours are listed, so longer bonds may be left out."]}, "run_times": {"this_property": ["Our DFT code, r²SCAN single point, 2 runs (8 atoms): 8 s (4×4×4 k-mesh) and 15 s (200 k-points) on 4 vCPUs (AMD EPYC).", "Our DFT code, r²SCAN single point with band energies, 3 runs (8 atoms): from 12 s (4×4×4 k-mesh, bands at 23 k-points) to 22 s (4×4×4 k-mesh, bands at 62 k-points) on 4 vCPUs (AMD EPYC), summing to 46 s.", "Our DFT code, HSE06 single point with band energies (8 atoms, 75 k-points, bands at 2 k-points): 67 s on 16 vCPUs (AMD EPYC).", "Our DFT code, r²SCAN DFPT Γ-point phonons, permittivity and Born charges with their ground state (8 atoms, 5×5×5 k-mesh, 7×7×7 k-mesh for the density and further k-points of its own for the field's response): 89 s on 16 vCPUs (AMD EPYC).", "pydefect, finite-size charge corrections, 14 runs: 2 to 3 s each on 4 vCPUs, summing to 31 s.", "Its runs, timed or not, include those on the perfect crystal, and any on an element, but not those behind its hull of competing phases."]}}